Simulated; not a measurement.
{"formula": "Pt2ZrO6", "space_group": "P-31m", "property": "large polarons", "method": {"name": "r²SCAN, by Fröhlich's model and Feynman's solution of it, from the band masses, the Born charges and the vibrations at Γ", "program": "dft", "known_error": "In our tests on six simple semiconductors and halides, the electrons' coupling lay within 20% of the value that follows from measurements in five (listed by Devreese, arXiv:cond-mat/0004497) and was half of it in CuCl (whose measured phonon we took from memory), and holes, edges of d or f bands and compounds of Pb, Bi or Po weren't tested."}, "notes": ["Spin–orbit coupling is left out. Where an edge is made of the levels of Pt, other than s levels, it can change that carrier's mass severalfold, and the other values change with the mass.", "Masses are in electron masses, at the polar phonons' energy from each band edge, and α is the Fröhlich coupling. The model leaves out short-range forces, which can trap a carrier whatever its α.", "Here k is in the reciprocal vectors of the cell that is given.", "The remaining notes are on the crystal's structure and ground state.", "In our tests on compounds of Rh, Ir, Pd, Pt or Au with oxygen or a halogen, the gap in r²SCAN was typically 30 to 50% narrower than HSE06's, which may itself be too wide.", "With spin–orbit coupling a gap in r²SCAN is usually too narrow, so it needn't be nearer the real one than the gap without."], "values": {"electron_frohlich_coupling": 1.31, "electron_polaron_binding_meV": 85, "electron_polaron_mass_m_e": 1.3, "hole_frohlich_coupling": 2.38, "hole_polaron_binding_meV": 157, "hole_polaron_mass_m_e": 6.9, "mean_longitudinal_polar_phonon_meV": 64}, "structure": {"cell": {"a": 5.198, "c": 4.426}, "sites": [["Pt", "2c", "1/3", "2/3", 0], ["Zr", "1b", 0, 0, 0.5], ["O", "6k", 0.3406, 0, 0.2365]], "relaxed_in": "r²SCAN", "starting_structure": "a calculated one from the Alexandria database"}, "ground_state": {"method": "r²SCAN", "program": "dft", "energy_above_hull_meV_per_atom": 68, "magnetic_order": "none"}, "notes_on_the_results": {"notes": ["ε∞ is 7.22 and ε₀ is 18.2, and 1/ε∞ − 1/ε₀, as a mean over directions, is 0.0840. The longitudinal polar modes that screen most lie between 29 and 86 meV.", "Electrons, at Γ: the conductivity mass is 1.0, and α uses ⟨√m⟩² = 1.1, over 2 bands. Summed over the polar modes, α is 1.31, and with a mean phonon of 64 meV the length √(ħ/2mω) is 7.3 Å. The polaron is bound by 85.4 meV, and its mass is 1.3. By direction and band, the masses run from about 0.41 to 4.6 or more, so one mass stands for them only roughly. The band is no ellipsoid, and by a rough estimate its warping could change the polaron's mass by a tenth to a fifth.", "Holes, at a point near k = (0.46, −0.21, 0.37): the conductivity mass is 3.6, and α uses ⟨√m⟩² = 3.7. Summed over the polar modes, α is 2.38, and with a mean phonon of 64 meV the length √(ħ/2mω) is 4.0 Å. The polaron is bound by 157 meV, and its mass is 6.9. With the band's anisotropy, the coupling adds to the polaron's mass, to first order, as α = 3.30 would in a round band. By direction and band, the masses run from about 1.3 to 13 or more, so one mass stands for them only roughly. So heavy a carrier, with so short a length, may really be a small polaron, which this model doesn't describe. The band is no ellipsoid, and by a rough estimate its warping could change the polaron's mass by a tenth to a fifth. Another valley at Γ, 0.06 eV further from the gap, is left out.", "Each band within 0.12 eV of an edge is calculated out to 0.4 Å⁻¹ from it, and interpolated smoothly between the calculated directions. The conductivity mass is from the carriers' mean squared speed in those bands, by Boltzmann's weights. Their kT is set to two fifths of the phonons' energy, so that a parabolic band's current would be carried at that energy.", "For the coupling and the range of masses, a band is taken as a parabola in each direction, which understates α and the polaron's mass where it flattens further out. Where it doesn't reach the phonons' energy, the parabola is fitted where it comes nearest to that, and is rough. In the coupling, a split-off band counts by its Boltzmann factor at 300 K, or is left out if it's over 0.04 eV away and flat in some direction. A polaron's mass is the conductivity mass times the factor that Feynman's whole solution gives for the ellipsoid that best fits its band."]}, "run_times": {"this_property": ["r²SCAN DFPT Γ-point phonons, permittivity and Born charges with their ground state (9 atoms, 150 k-points, further k-points of its own for the field's response): 37 s on 16 vCPUs (Intel Xeon).", "r²SCAN single point with band energies, 6 runs (9 atoms, 96 k-points): from 5 s (bands at 6 k-points) to 9 s (bands at 56 k-points) on 4 vCPUs (Intel Xeon), summing to 39 s.", "r²SCAN single point with band energies (9 atoms, 96 k-points, bands at 393 k-points): 16 s on 16 vCPUs (Intel Xeon).", "r²SCAN single point with band energies (9 atoms, 96 k-points, bands at 562 k-points): 27 s on 4 vCPUs (Intel Xeon).", "Together these used 19 vCPU-minutes."]}}